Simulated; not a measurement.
{"formula": "CaAt2", "space_group": "P-3m1", "property": "one free layer's structure and bands, and the energy to peel it off the crystal", "method": {"name": "r²SCAN+rVV10, with HSE06 for the gap that is marked so", "program": "dft", "known_error": "In our tests its exfoliation energies lay within the wide scatter of measurements for three crystals and 35% under the one measurement for a fourth, the gaps of 11 monolayers were on average a fifth narrower than tunnelling spectra give on a substrate (which itself narrows them), and the ionisation energies of three dichalcogenides were within 0.15 eV of the usual values on a substrate, so that with the narrow gaps their affinities came out 0.4 to 0.6 eV too large, while wide-gap BN's ionisation energy was 1.5 eV too small. Those tests were all without HSE06."}, "notes": ["The layer's other figures leave out spin–orbit coupling.", "The layer was relaxed with about 14 Å of vacuum between its images, keeping its symmetry, and wasn't tested for distortions or unstable vibrations. Its cell is converged to about 0.3% by its stress, with any steps made between relaxations in fixed cells.", "The space group and the ground state are the bulk crystal's, as are the sizes of the errors in the later notes, though their warnings about the method hold for the layer too.", "The remaining notes are on the crystal's structure and ground state.", "Nearly all the compounds of At from which the hull is built are copies of like elements' compounds, so a missing competing phase is likelier than usual.", "Spin–orbit coupling, left out unless a result names it, is strong in At. In our r²SCAN tests it raised four astatides' formation energies by 0.2 eV per At atom, lowered KAtF₄'s by as much, and narrowed the astatides' gaps by up to 0.9 eV.", "The gap in r²SCAN+rVV10 is typically 20 to 30% too narrow, by our tests.", "With spin–orbit coupling a gap in r²SCAN+rVV10 is usually too narrow, so it needn't be nearer the real one than the gap without."], "caution": "Some of these results are doubtful; see the notes after them.", "structure": {"free_layer": {"layer_group_in_its_standard_setting": "p-3m1", "cell": {"a": 4.548, "b": 4.548, "gamma": 120.0}, "columns": ["element", "x", "y", "height_Å"], "atoms": [["Ca", 0.0, 0.0, 0.0], ["At", 0.3333, 0.6667, -1.872], ["At", 0.6667, 0.3333, 1.872]], "relaxed_in": "r²SCAN+rVV10"}, "bulk_crystal": {"cell": {"a": 4.548, "c": 7.207}, "sites": [["Ca", "1a", 0, 0, 0], ["At", "2d", "1/3", "2/3", 0.2598]], "relaxed_in": "r²SCAN+rVV10", "starting_structure": "a guess, made by putting other elements into another crystal's structure, with its cell estimated from like compounds, by learned potentials and a fit to DFT's volumes"}}, "values": {"exfoliation_energy_meV_per_Å2": 11.6, "exfoliation_energy_meV_per_atom": 69, "layer_band_gap_eV": 3.84, "layer_gap_is_direct": false, "layer_least_direct_gap_eV": 4.19, "layer_valence_top_at": "Γ", "layer_conduction_bottom_at": "M", "layer_band_gap_hse06_eV": 4.42, "layer_band_gap_with_spin_orbit_eV": 2.93, "layer_ionisation_energy_eV": 6.38, "layer_electron_affinity_eV": 2.54, "layer_magnetic_order": "none", "layer_thickness_between_outermost_nuclei_Å": 3.74, "layer_strain_when_freed_percent": 0.0, "layer_spacing_in_the_crystal_Å": 7.21, "shortest_contact_between_layers_Å": 4.35}, "ground_state": {"method": "r²SCAN+rVV10", "program": "dft", "energy_above_hull_meV_per_atom": 0, "magnetic_order": "none"}, "notes_on_the_results": {"notes": ["Where the edges lie is less sure than the gap, since other valleys may come close.", "In HSE06, by the DFT code, at the same positions and without spin–orbit coupling, the layer's gap is 4.42 eV, direct or nearly so. The crystal's gap in HSE06 is 3.82 eV.", "In the DFT code's r²SCAN+rVV10, the layer's gap is 2.93 eV with spin–orbit coupling and 3.84 eV without.", "The shortest contact between the crystal's layers is At–At, which may be partly a chemical bond, unlike those in the van der Waals crystals of our tests."]}, "run_times": {"this_property": ["r²SCAN+rVV10 single point, 6 runs (3 atoms): from 7 s (100 k-points) to 12 s (25 k-points, cell with vacuum) on 4 vCPUs (Intel Xeon), summing to 59 s.", "r²SCAN+rVV10 relaxation in a fixed cell, 2 runs (3 atoms, 25 k-points, cell with vacuum): 20 s (2 steps) and 25 s (3 steps) on 4 vCPUs (Intel Xeon).", "r²SCAN+rVV10 single point with band energies, 4 runs (3 atoms, 25 k-points, cell with vacuum): from 14 s (bands at 32 k-points) to 18 s (bands at 50 k-points) on 4 vCPUs (Intel Xeon), summing to 64 s.", "HSE06 single point with band energies, 2 runs (3 atoms): 9 s (48 k-points, bands at 1 k-point) and 17 s (36 k-points, bands at 3 k-points, cell with vacuum) on 16 vCPUs (AMD EPYC).", "r²SCAN+rVV10+SOC single point with band energies (3 atoms, 36 k-points, bands at 10 k-points, cell with vacuum): 63 s on 4 vCPUs (Intel Xeon).", "r²SCAN+rVV10+SOC single point with band energies (3 atoms, 36 k-points, with a search for the band edges over many further k-points, cell with vacuum): 3.0 min on 16 vCPUs (Intel Xeon).", "Together these used 70 vCPU-minutes."]}}